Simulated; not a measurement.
{"formula": "Fe2IrGa", "space_group": "F-43m", "property": "magnetocrystalline anisotropy and orbital moments", "method": {"name": "r²SCAN with spin–orbit coupling, by second variation with a local stand-in for r²SCAN's exchange–correlation kernel in the spins' response", "program": "dft", "known_error": "We haven't tested its orbital moments against measurements."}, "notes": ["Orbital moments are means over a site's atoms, within atomic spheres, in second variation, and positive where parallel to the atom's spin.", "The finest k-mesh has 729 points, with 42 empty bands and a smearing of 0.1 eV.", "An element's sites are numbered as they come in the structure.", "The remaining notes are on the crystal's structure and ground state.", "r²SCAN puts the magnetic metals Cr, Fe and Co too low in energy beside many of their compounds, so one that has been made can seem unstable, most of all where that element is among its competing phases.", "r²SCAN can give a metal moments that are too large, or that the real one lacks, and can choose the wrong order."], "structure": {"cell": {"a": 5.919}, "sites": [["Fe", "4a", 0, 0, 0], ["Fe", "4c", 0.25, 0.25, 0.25], ["Ir", "4b", 0.5, 0.5, 0.5], ["Ga", "4d", 0.75, 0.75, 0.75]], "relaxed_in": "r²SCAN", "starting_structure": "a calculated one from the Open Quantum Materials Database"}, "values": {"anisotropy_constant_MJ_per_m3": null, "spin_magnetisation_T": 1.26, "orbital_moments_μB": {"spins along a": {"Fe1": 0.054, "Fe2": 0.061, "Ir": 0.035, "Ga": 0.004}}}, "ground_state": {"method": "r²SCAN", "program": "dft", "energy_above_hull_meV_per_atom": 22, "magnetic_order": "ferromagnetic"}, "notes_on_the_results": {"notes": ["Spin–orbit coupling is added to the collinear state by second variation. In r²SCAN the spin moments within atomic spheres are Fe1 2.61, Fe2 2.96, Ir 0.36, Ga −0.06 μB.", "The crystal and its order are cubic, so to second order in the coupling no direction is favoured. The fourth-order constant that is left isn't calculated. In a metal it is usually some hundredths of a MJ/m³, but can be much more where an atom has a large orbital moment."]}, "run_times": {"this_property": ["r²SCAN single point with force-theorem magnetic anisotropy (4 atoms, 9×9×9 k-mesh, spin-polarised): 28 s on 4 vCPUs (AMD EPYC)."]}}